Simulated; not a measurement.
{"formula": "Cs8O3I2", "space_group": "C2/m", "property": "Bader charges", "method": {"name": "r²SCAN+rVV10, with Bader's analysis of the density", "program": "our DFT code", "known_error": "In our tests on over 100 crystals, our DFT code's and VASP's mean charges of an element differed by 0.01 e in the median, and by about 0.3 e at most, in perchlorates, where our DFT code's match a calculation with all the electrons."}, "notes": ["A Bader charge is not an oxidation state: in a salt it's usually smaller, and in an alloy it also counts how the atoms share the space.", "Our own script averages the atoms' charges, and gives any maximum of the density on a bond between two like atoms of a non-metal or metalloid to those atoms.", "The values leave out spin–orbit coupling.", "The remaining notes are on the crystal's structure and ground state.", "The gap in r²SCAN+rVV10 is typically 20 to 30% too narrow, by our tests."], "values": {"mean_charges_e": {"Cs": 0.75, "O": -1.45, "I": -0.83}, "mean_basin_volumes_Å3": {"Cs": 40.0, "O": 19.9, "I": 62.6}}, "structure": {"cell": {"a": 17.945, "b": 8.565, "c": 7.583, "beta": 106.02}, "sites": [["Cs", "4i", 0.0907, 0, 0.3928], ["Cs", "4i", 0.3922, 0, 0.499], ["Cs", "8j", 0.0849, 0.2247, 0.8759], ["O", "2a", 0, 0, 0], ["O", "4h", 0, 0.2597, 0.5], ["I", "4i", 0.2653, 0, 0.8296]], "relaxed_in": "r²SCAN+rVV10", "starting_structure": "a calculated one from the Alexandria database"}, "ground_state": {"method": "r²SCAN+rVV10", "program": "our DFT code", "energy_above_hull_meV_per_atom": 82, "magnetic_order": "none"}, "notes_on_the_results": {"notes": ["The basins leave out 10% of the cell, where the density is under 0.001 electrons per bohr³."]}, "run_times": {"this_property": ["Our DFT code, r²SCAN+rVV10 single point with Bader charges (13 atoms, 75 k-points): 18 s on 16 vCPUs (Intel Xeon)."]}}